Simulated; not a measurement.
{"material": "amorphous Si₅₇B₄₃ oxide", "family": "silicate glasses and oxynitrides", "design": {"base": "Si", "second": "B", "second_percent": 43, "third": null, "third_percent": 0, "fourth": null, "fourth_percent": 0, "nitrogen": 0}, "nominal_atomic_percent": {"B": 15.44, "O": 64.09, "Si": 20.47}, "method": "One cell of this glass, which learned potentials quenched from the melt and DFT then relaxed. One cell's values scatter about the glass's. Springs kept the hot anions from pairing. So fast a quench leaves more disorder than a real glass has, and the composition may really crystallise or unmix. VASP then calculated the cells in r²SCAN+rVV10 at one k-point, without spin. A cell counts as relaxed if no force is over 0.15 eV/Å. A learned potential proposes how the ions follow a strain or a field, and directions in which it slides are pinned. That can leave one cell's modulus a fifth too high. The moduli are Voigt's averages, an upper bound. Neighbours are counted within 1.32 times the cation's usual distance to its three nearest anions, and their means are over the cations. The mean bond length averages each kind of bond's median. The formation energy is from the elements' crystals and molecules, whose runs had their own cutoff and k-meshes, with no correction. The electrons' responses are plain r²SCAN's. The spectrum is of independent electrons on a finer mesh, with the empty bands raised by HSE06's shift. Tauc's line is fitted where α is 30,000 to 200,000 per cm, and no gap is given where it ends well below the cells' lowest transitions. The index is at 633 nm, from ε∞ in a finite field, with that spectrum's dispersion.", "check_against_measurements": {"summary": "Against measurements on dense films and bulk glasses of oxides and oxynitrides, this method's mean error, and its root-mean-square error in a change, were: density 1% low and 5% (45 cases); Young's modulus 18% low and 21% (29 cases); index 1% high and 3% (34 cases); dielectric constant κ 3% low and 37% (76 cases); Tauc gap 13% low and 23% (31 cases, and 1 with no value). Over amorphous materials of all sorts, they were 1% high and 2% for 50 bond lengths, and 1% high and 13% for 53 coordination numbers. No formation energy or thermal conductivity was compared.", "properties": {"density": {"bar": "met", "least_change_taken_as_resolved": "12%"}, "Young's modulus": {"bar": "missed, with an error in a change of 21% (23% among films), against a bar of 11% and 64% for predicting no change", "least_change_taken_as_resolved": "26%"}, "refractive index": {"bar": "missed, with an error in a change of 4.1% among films, against a bar of 3.5% and 19% for predicting no change", "least_change_taken_as_resolved": "7%"}, "dielectric constant κ": {"bar": "missed, with an error in a change of 37% (45% among films), against a bar of 15% and 90% for predicting no change", "least_change_taken_as_resolved": "45%"}, "Tauc gap": {"bar": "missed, with an error in a change of 23%, against a bar of 9% and 39% for predicting no change", "least_change_taken_as_resolved": "26%"}, "mean bond length": {"bar": "missed, with an error in a change of 2.7% among films, against a bar of 2% and 22% for predicting no change", "least_change_taken_as_resolved": "4%"}, "mean coordination number": {"bar": "missed, with an error in a change of 13% (15% among films), against a bar of 10% and 69% for predicting no change", "least_change_taken_as_resolved": "17%"}}}, "atoms_in_the_cell": {"B": 16, "O": 66, "Si": 21}, "density_g_per_cm3": 1.985, "youngs_modulus_gpa": 38.378, "mean_coordination": 3.568, "mean_bond_length_angstrom": 1.526, "formation_energy_ev_per_atom": -2.799, "bulk_modulus_gpa": 22.616, "shear_modulus_gpa": 15.765, "failures": [], "structure_from_the_learned_potential": {"cubic_cell_side_angstrom": 11.493, "positions_angstrom": {"B": [[7.579, 6.805, 2.807], [3.52, 7.612, 1.238], [3.244, 8.693, 9.21], [6.194, 8.03, 7.002], [8.833, 10.982, 11.2], [7.646, 6.276, 6.507], [4.179, 0.55, 9.914], [1.726, 10.493, 2.282], [1.327, 0.382, 6.332], [4.147, 11.156, 4.566], [0.518, 5.498, 5.959], [10.485, 0.359, 9.882], [10.12, 0.877, 3.41], [5.138, 3.943, 2.063], [2.435, 7.095, 6.517], [6.791, 4.608, 3.592]], "O": [[1.282, 2.189, 9.368], [10.666, 6.17, 8.93], [0.208, 11.316, 9.588], [11.248, 4.143, 10.371], [1.162, 6.632, 6.378], [0.042, 9.009, 11.129], [6.158, 6.459, 10.667], [4.576, 1.736, 9.375], [9.035, 1.4, 4.042], [0.701, 6.506, 11.031], [10.827, 1.624, 2.525], [1.681, 1.556, 5.7], [9.643, 10.609, 0.747], [4.137, 8.309, 2.228], [1.965, 8.408, 9.574], [10.57, 6.294, 3.27], [3.685, 10.839, 5.822], [6.883, 7.322, 6.079], [7.316, 3.381, 3.845], [0.774, 5.002, 4.716], [4.254, 8.095, 9.901], [6.476, 2.947, 8.001], [8.483, 7.807, 3.078], [6.564, 9.041, 10.668], [1.773, 0.226, 7.604], [2.204, 3.955, 6.864], [3.336, 6.35, 7.255], [6.379, 7.736, 8.339], [4.136, 6.478, 0.814], [10.352, 1.684, 10.22], [9.367, 11.073, 9.943], [9.88, 3.915, 4.217], [3.995, 0.895, 4.01], [4.778, 10.187, 3.846], [1.756, 5.254, 9.06], [0.714, 10.745, 1.404], [1.444, 10.056, 3.555], [3.467, 9.56, 8.182], [3.018, 10.689, 1.886], [10.448, 11.083, 3.683], [8.907, 4.233, 8.2], [7.543, 11.302, 11.448], [4.131, 2.23, 6.844], [2.345, 8.095, 0.73], [0.274, 4.047, 2.369], [10.983, 4.945, 6.672], [5.382, 9.006, 6.535], [2.804, 8.306, 6.011], [5.104, 11.189, 10.399], [7.085, 5.026, 6.509], [2.865, 0.168, 9.988], [5.636, 4.425, 0.871], [1.948, 1.935, 2.7], [4.34, 2.845, 2.141], [6.759, 6.814, 1.698], [5.566, 10.313, 1.32], [10.776, 8.702, 4.536], [5.486, 4.663, 3.189], [7.575, 5.727, 3.663], [0.781, 2.327, 0.445], [3.252, 3.274, 4.56], [10.735, 8.577, 2.001], [0.52, 10.899, 5.792], [8.911, 6.529, 6.952], [4.207, 4.226, 8.556], [8.367, 2.747, 6.134]], "Si": [[5.855, 7.836, 9.858], [0.052, 10.157, 4.419], [11.09, 4.81, 3.625], [1.564, 0.597, 9.138], [3.835, 9.419, 6.617], [10.999, 9.76, 0.952], [4.376, 9.901, 2.309], [1.287, 8.005, 10.993], [9.869, 5.467, 7.721], [0.591, 2.489, 2.027], [4.872, 2.779, 8.193], [7.691, 3.697, 7.251], [10.109, 7.843, 3.283], [5.713, 6.054, 0.687], [0.17, 2.611, 10.484], [2.81, 2.714, 6.012], [8.687, 2.886, 4.553], [6.179, 10.468, 11.334], [2.882, 4.941, 7.971], [3.402, 2.235, 3.328], [0.361, 5.523, 9.823]]}}, "structure_relaxed_by_dft": {"cubic_cell_side_angstrom": 11.501, "positions_angstrom": {"B": [[7.582, 6.814, 2.815], [3.516, 7.619, 1.256], [3.243, 8.689, 9.215], [6.2, 8.03, 7.0], [8.845, 10.991, 11.213], [7.659, 6.283, 6.484], [4.189, 0.541, 9.919], [1.735, 10.5, 2.29], [1.335, 0.387, 6.339], [4.152, 11.172, 4.576], [0.524, 5.476, 5.963], [10.5, 0.36, 9.894], [10.131, 0.883, 3.404], [5.131, 3.949, 2.072], [2.432, 7.099, 6.511], [6.781, 4.624, 3.609]], "O": [[1.3, 2.189, 9.374], [10.671, 6.18, 8.929], [0.217, 11.322, 9.599], [11.262, 4.144, 10.368], [1.166, 6.619, 6.36], [0.047, 9.017, 11.145], [6.164, 6.459, 10.674], [4.576, 1.729, 9.372], [9.044, 1.412, 4.032], [0.685, 6.51, 11.049], [10.828, 1.621, 2.5], [1.672, 1.573, 5.713], [9.671, 10.63, 0.745], [4.119, 8.314, 2.261], [1.97, 8.389, 9.592], [10.594, 6.305, 3.275], [3.679, 10.844, 5.827], [6.899, 7.339, 6.07], [7.313, 3.394, 3.849], [0.769, 4.971, 4.719], [4.268, 8.104, 9.897], [6.467, 2.955, 7.99], [8.497, 7.812, 3.08], [6.577, 9.043, 10.654], [1.784, 0.237, 7.61], [2.199, 3.977, 6.869], [3.332, 6.366, 7.271], [6.385, 7.71, 8.334], [4.147, 6.496, 0.821], [10.376, 1.687, 10.237], [9.371, 11.095, 9.952], [9.878, 3.926, 4.206], [3.984, 0.903, 4.024], [4.795, 10.212, 3.851], [1.754, 5.271, 9.072], [0.723, 10.757, 1.411], [1.445, 10.052, 3.559], [3.446, 9.556, 8.18], [3.031, 10.699, 1.901], [10.476, 11.104, 3.693], [8.899, 4.252, 8.206], [7.551, 11.288, 11.473], [4.117, 2.24, 6.848], [2.34, 8.098, 0.741], [0.27, 4.046, 2.36], [11.005, 4.923, 6.692], [5.372, 9.002, 6.55], [2.8, 8.311, 6.001], [5.12, 11.199, 10.409], [7.085, 5.035, 6.504], [2.875, 0.151, 9.989], [5.635, 4.43, 0.879], [1.936, 1.937, 2.716], [4.333, 2.849, 2.154], [6.768, 6.817, 1.699], [5.566, 10.293, 1.311], [10.776, 8.715, 4.544], [5.477, 4.673, 3.2], [7.563, 5.748, 3.687], [0.801, 2.332, 0.44], [3.249, 3.286, 4.564], [10.748, 8.589, 2.008], [0.539, 10.908, 5.795], [8.935, 6.52, 6.917], [4.197, 4.226, 8.573], [8.382, 2.762, 6.134]], "Si": [[5.867, 7.831, 9.853], [0.057, 10.162, 4.43], [11.097, 4.811, 3.618], [1.574, 0.591, 9.144], [3.825, 9.422, 6.618], [11.016, 9.771, 0.96], [4.386, 9.902, 2.321], [1.287, 8.004, 11.011], [9.882, 5.468, 7.717], [0.589, 2.486, 2.019], [4.864, 2.78, 8.198], [7.69, 3.706, 7.25], [10.121, 7.852, 3.29], [5.721, 6.059, 0.688], [0.187, 2.616, 10.487], [2.8, 2.731, 6.016], [8.688, 2.894, 4.548], [6.187, 10.461, 11.339], [2.88, 4.955, 7.983], [3.393, 2.237, 3.337], [0.354, 5.533, 9.831]]}}, "run_times": ["melt and quench on the learned potential PET-MAD-S 1.6, 4 runs (103 atoms): 3,128 to 8,775 s each on 4 vCPUs (AMD EPYC, Intel Xeon).", "r²SCAN+rVV10 relaxation in VASP, 6 runs (103 atoms): 243 to 1,478 s each on 16 vCPUs (AMD EPYC, Intel Xeon).", "r²SCAN response to a field in VASP, 4 runs (103 atoms): 1,068 to 1,811 s each on 16 vCPUs (AMD EPYC).", "r²SCAN response to a field in VASP (again, by damped steps, as the Born charges had missed their sum rule), 4 runs (103 atoms): 1,287 to 3,135 s each on 16 vCPUs (AMD EPYC, Intel Xeon).", "r²SCAN+rVV10 force constants in VASP, 4 runs (103 atoms): 447 to 505 s each on 16 vCPUs (AMD EPYC, Intel Xeon).", "r²SCAN+rVV10 elastic constants in VASP, 6 runs (103 atoms): 625 to 2,068 s each on 16 vCPUs (AMD EPYC).", "HSE06 levels in VASP, 4 runs (103 atoms): 98 to 170 s each on 16 vCPUs (AMD EPYC, Intel Xeon).", "r²SCAN optical spectrum in VASP, 4 runs (103 atoms): 401 to 750 s each on 16 vCPUs (AMD EPYC, Intel Xeon).", "melt and quench on the learned potential PET-MAD-S 1.6 (with VASP's single points, to correct its pressure), 2 runs (103 atoms): 4,504 to 7,052 s each on 4 vCPUs (AMD EPYC)."]}